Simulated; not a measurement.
{"formula": "GeNbTe6", "space_group": "C2/m", "property": "electric field gradients and quadrupole couplings", "method": {"name": "r²SCAN+rVV10", "program": "dft", "known_error": "In our tests on 74 crystals, 83 quadrupole couplings of various elements lay typically 10% from the measured ones, and within 25% four times in five, though small ones can be far off."}, "notes": ["The gradients are for atoms at rest. Vzz is the tensor's principal value of largest size. A coupling is the size of eQVzz/h, for the isotope's tabulated quadrupole moment Q (Stone, IAEA, INDC(NDS)-0833, 2021). A site's number counts its element's sites in the structure's order.", "Spin–orbit coupling is left out, which can move the gradients at and beside Te. In our tests it moved some heavy elements' by next to nothing, and Bi's in Bi₂Se₃ by over half."], "caution": "Some of these results are doubtful; see the notes after them.", "values": {"sites": {"Ge": {"Vzz_1e21_V_per_m2": -11.3, "asymmetry": 0.14, "isotope": "73Ge", "quadrupole_coupling_size_MHz": 53.5, "highest_NQR_line_MHz": 8.9}, "Nb": {"Vzz_1e21_V_per_m2": -6.69, "asymmetry": 0.53, "Vzz_axis": "at 13° to its shortest bond (to Ge)", "isotope": "93Nb", "quadrupole_coupling_size_MHz": 51.8, "highest_NQR_line_MHz": 8.42}, "Te1": {"Vzz_1e21_V_per_m2": -36.0, "asymmetry": 0.45}, "Te2": {"Vzz_1e21_V_per_m2": 8.31, "asymmetry": 0.62}, "Te3": {"Vzz_1e21_V_per_m2": 58.4, "asymmetry": 0.1}, "Te4": {"Vzz_1e21_V_per_m2": 23.6, "asymmetry": 0.38}, "Te5": {"Vzz_1e21_V_per_m2": 11.6, "asymmetry": 0.94}, "Te6": {"Vzz_1e21_V_per_m2": -19.6, "asymmetry": 0.29}}}, "structure": {"cell": {"a": 14.097, "b": 3.866, "c": 17.942, "beta": 106.97}, "sites": [["Ge", "4i", 0.2191, 0, 0.4082], ["Nb", "4i", 0.2276, 0, 0.2593], ["Te", "4i", 0.0771, 0, 0.1115], ["Te", "4i", 0.1297, 0, 0.651], ["Te", "4i", 0.1885, 0, 0.8222], ["Te", "4i", 0.33, 0, 0.9801], ["Te", "4i", 0.3795, 0, 0.5401], ["Te", "4i", 0.4247, 0, 0.7438]], "relaxed_in": "r²SCAN+rVV10", "starting_structure": "a calculated one from the Open Quantum Materials Database"}, "ground_state": {"method": "r²SCAN+rVV10", "program": "dft", "energy_above_hull_meV_per_atom": 25, "magnetic_order": "none"}, "notes_on_the_results": {"notes": ["By Löwdin's projections, Nb's d orbitals hold 4.30 electrons, and dxy + dx²−y² − (dxz + dyz)/2 − dz² is −0.29, with z along the axis of Vzz. These counts move charge from anions to cations, so they compare only between sites with like neighbours, and to about 0.03 electron. A positive imbalance makes Vzz more positive, but uneven p orbitals, which aren't counted, often outweigh it.", "At Ge, Te1, Te2, Te3, Te4, Te5 and Te6, a coarser mesh of k-points may change the gradient by up to a quarter, or by 0.04 × 10²¹ V/m² where it is small.", "Where the asymmetry is near 1, Vzz's sign and axis say little."]}, "run_times": {"this_property": ["r²SCAN+rVV10 single point with electric field gradients, 2 runs (16 atoms): 24 s (216 k-points) and 41 s (441 k-points) on 16 vCPUs (AMD EPYC).", "r²SCAN+rVV10 single point (16 atoms, 216 k-points): 37 s on 16 vCPUs (Intel Xeon).", "Together these used 27 vCPU-minutes."]}}